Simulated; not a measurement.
{"formula": "Mg14NbSb", "space_group": "P-6m2", "property": "Mössbauer parameters", "of": {"nucleus": "121Sb"}, "method": {"name": "r²SCAN", "program": "dft", "known_error": "In our tests its isomer shifts missed 16 measured ones by 0.5 mm/s on average, and its quadrupole couplings missed 83 measured ones of various elements, three of them Sb's, by 10% in the median."}, "notes": ["The parameters are for atoms at rest. Velocities are for the γ ray of 37.13 keV. The coupling is eQVzz, for the ground level's tabulated quadrupole moment Q of −543 mb (Stone, IAEA, INDC(NDS)-0833, 2021).", "The hyperfine field rests on the calculated magnetic order, leaves out its orbital and dipolar parts, and isn't given as a value. At Sb in Pd₂MnSb it was 15% too large (Phys. Rev. C 13, OSTI 7362589).", "The isomer shift is against InSb, from the density at the nucleus by a straight line that is fitted to the measured shifts of 16 sites. In our tests that line put InSb itself at +0.47 mm/s, and not at zero. How well it ranks similar crystals hasn't been tested.", "Spin–orbit coupling is left out, which can move the gradients at and beside Sb. In our tests it moved some heavy elements' by next to nothing, and Bi's in Bi₂Se₃ by over half.", "The gradients are those of the magnetic state, whose order, uneven filling of the orbitals or slight distortion can give a site a gradient or an asymmetry that the structure's symmetry forbids.", "The remaining notes are on the crystal's structure and ground state.", "r²SCAN can give a metal moments that are too large, or that the real one lacks, and can choose the wrong order."], "caution": "Some of these results are doubtful; see the notes after them.", "structure": {"cell": {"a": 6.313, "c": 10.162}, "sites": [["Mg", "2g", 0, 0, 0.2474], ["Mg", "3j", 0.8319, 0.1681, 0], ["Mg", "3k", 0.8341, 0.1659, 0.5], ["Mg", "6n", 0.4959, 0.5041, 0.2453], ["Nb", "1c", "1/3", "2/3", 0], ["Sb", "1d", "1/3", "2/3", 0.5]], "relaxed_in": "r²SCAN", "starting_structure": "a calculated one from the Alexandria database"}, "values": {"sites": {"Sb": {"isomer_shift_mm_per_s": -0.53, "quadrupole_coupling_mm_per_s": 0.93, "Vzz_1e21_V_per_m2": -2.11, "asymmetry": 0.09, "Vzz_axis": "along c", "contact_hyperfine_field_T": null}}}, "ground_state": {"method": "r²SCAN", "program": "dft", "energy_above_hull_meV_per_atom": 106, "magnetic_order": "antiferromagnetic"}, "notes_on_the_results": {"notes": ["At Sb, a coarser mesh of k-points changes the quadrupole coupling by 0.09 mm/s.", "At Sb the calculation gives a contact hyperfine field of zero.", "By Löwdin's projections, Sb's valence shell holds 1.91 s and 4.77 p electrons, of which the p orbital along the axis of Vzz holds 1.61 electrons, and the two across it 1.58 each on average. These counts move charge from anions to cations, so they compare only between sites with like neighbours, and to about 0.03 electron. In our tests an imbalance of under 0.2 electron followed the gradient poorly. In a few test crystals an s electron was worth about −19 mm/s of shift, and a p electron +1.", "The remaining notes are on the crystal's structure and ground state.", "Learned potentials relaxed some other structures of this formula and put them higher, and DFT didn't calculate them, so one may still be lower.", "A non-collinear magnetic order, of which none was calculated, is likely to be lower.", "In its magnetic order, a distortion strains the crystal by up to 0.2% and shifts atoms by up to 0.02 Å, which is averaged out in the structure that is given."]}, "run_times": {"this_property": ["r²SCAN single point with electric field gradients, 2 runs (32 atoms, spin-polarised): 2.1 min (80 k-points) and 3.6 min (144 k-points) on 16 vCPUs (Intel Xeon).", "r²SCAN single point (32 atoms, 324 k-points, spin-polarised): 11 min on 16 vCPUs (Intel Xeon).", "Together these used 4.4 vCPU-hours."]}}